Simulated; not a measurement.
{"formula": "Na2U3S8", "space_group": "C2/m", "property": "band gap", "method": {"name": "HSE06, without phonons or spin–orbit coupling", "program": "dft", "known_error": "We have no test on such magnets, and in our tests on four magnetic dioxides of actinides HSE06 missed the measured gap by 0.3 eV on average."}, "notes": ["HSE06 with spin–orbit coupling isn't set up here for magnets.", "Spin–orbit coupling, which is left out, splits a partly filled f shell, and may change this gap markedly.", "Coordinates of k are in the reciprocal axes of the conventional cell.", "The remaining notes are on the crystal's structure and ground state.", "A partly filled 5f shell has several states in r²SCAN, and a calculation can end in one that is up to 0.1 eV per atom above the lowest, with another gap and another ranking of the magnetic orders.", "The ground state's moments on uranium are the spins alone, without the orbital moments that spin–orbit coupling brings. The real moments on uranium, and their order, may be quite different, or they may vanish.", "r²SCAN puts the filled 5f levels of uranium too high and the empty ones too low, so the real gap may be much wider than r²SCAN's.", "r²SCAN+rVV10 can choose the wrong magnetic order, or give one to a crystal that really has none."], "values": {"band_gap_eV": 0.35, "gap_type": "direct", "valence_top_at": "zone-boundary point k = (0.5, 0.5, −0.5)", "conduction_bottom_at": "zone-boundary point k = (0.5, 0.5, −0.5)", "least_direct_gap_eV": 0.35, "band_gap_with_spin_orbit_eV": null}, "structure": {"cell": {"a": 13.481, "b": 8.045, "c": 6.85, "beta": 108.14}, "sites": [["Na", "4i", 0.2773, 0, 0.8606], ["U", "2a", 0, 0, 0], ["U", "4h", 0, 0.2591, 0.5], ["S", "4i", 0.1076, 0, 0.3991], ["S", "4i", 0.386, 0, 0.5614], ["S", "8j", 0.11, 0.2273, 0.8923]], "relaxed_in": "r²SCAN+rVV10", "starting_structure": "a calculated one from the Alexandria database"}, "ground_state": {"method": "r²SCAN+rVV10", "program": "dft", "energy_above_hull_meV_per_atom": 83, "band_gap_eV": 0.1, "band_gap_with_spin_orbit_eV": 0.0, "magnetic_order": "ferrimagnetic"}, "notes_on_the_results": {"notes": ["Both edges belong to the majority spin."]}, "run_times": {"this_property": ["HSE06 single point with band energies, 3 runs (13 atoms, 3×3×3 k-mesh, spin-polarised): from 3.9 min (bands at 7 k-points) to 9.6 min (bands at 8 k-points) on 16 vCPUs, summing to 23 min.", "PBEsol+U single point, 2 runs (13 atoms, 9 k-points, spin-polarised): 19 to 53 s each on 4 vCPUs (Intel Xeon).", "PBEsol+U search for the lowest filling of the orbitals (13 atoms, 9 k-points, spin-polarised, light settings): 4.0 min on 4 vCPUs (Intel Xeon).", "Together these used 6.4 vCPU-hours."]}}